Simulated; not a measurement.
{"formula": "Cs2VF6", "space_group": "Cmcm", "property": "orbital make-up of the electronic states", "method": {"name": "r²SCAN+U (U = 1 eV on V), with Löwdin's projections of the states", "program": "our DFT code", "known_error": "In our tests on eleven compounds of Cr to Ni, VASP's U, which acts on other orbitals than our DFT code's, gave the d states 1 to 9 points more of the valence edge, in one made the lowest empty state another band's, and moved the d states' centre up by up to 0.4 eV and the anion's p down by up to 0.6 in the five where those were compared, while another choice of orbitals often changes a share by 10 to 60% of itself."}, "notes": ["Our DFT code projects the states on free atoms' orbitals, made orthogonal by Löwdin's method, and our own script averages over energy, so counts and shares are approximate.", "A shell's centre is the mean energy of the middle 80% of its filled states, over all its element's atoms, and its marks are the means around their 10% and 90% points. Its count includes its share of the bonds, so a formally empty shell has one too.", "What a shell has below the lowest energy that is counted, as in the 2s bands of N, O and F, is left out, so its count can be short.", "Energies are from the valence-band top, and states are counted down to −12 eV, or −17 for Cs 5p. A shell may have gaps between its marks, so its centre is a mean and needn't be a level. Weight in a distant band can pull a mark far out, and the centre too.", "The U lowers the filled states of the shell that it acts on and raises the empty ones, so these figures depend on its size.", "The shares of the highest filled and the lowest empty state are means over any states that are degenerate with them. Those within 0.3 eV can differ, since a flatter band nearby can outweigh that state.", "The rest of the states lies in shells that aren't named, such as most elements' outer s, or in no orbital, as between the atoms. Most metals' empty p shells aren't projected on, so their neighbours' counts and shares take in part of that weight.", "The empty d shell of Cs isn't projected on, so the other atoms' shares take in part of that weight.", "These states are calculated without spin–orbit coupling, which would split Cs 5p.", "The remaining notes are on the crystal's structure and ground state.", "In our tests on five chlorides and bromides, the gap in r²SCAN with a U was up to 1.5 eV too narrow. We have tested no fluoride, whose gap may be several eV too narrow.", "r²SCAN+U can choose the wrong magnetic order, or give one to a crystal that really has none.", "A U can give moments to a compound with one d electron that really has none, as it does the metal SrVO₃, and VO₂, whose ions really pair."], "caution": "The crystal's structure or ground state is in some doubt; see the notes after the results.", "values": {"filled_shells": {"Cs 5p": {"electrons_per_atom": 6.0, "centre_eV": -6.67, "lower_mark_eV": -7.2, "upper_mark_eV": -5.1}, "V 3d": {"electrons_per_atom": 2.7, "centre_eV": -4.04, "lower_mark_eV": -6.1, "upper_mark_eV": 0.0}, "F 2p": {"electrons_per_atom": 5.6, "centre_eV": -3.89, "lower_mark_eV": -5.5, "upper_mark_eV": -2.8}}, "shares_within_0.3_eV_of_the_valence_band_top_percent": {"V 3d": 69, "F 2p": 29, "the rest": 3}, "shares_within_0.3_eV_of_the_conduction_band_bottom_percent": {"V 3d": 79, "F 2p": 18, "the rest": 2}, "shares_of_the_highest_filled_state_percent": {"V 3d": 68, "F 2p": 29, "the rest": 2}, "shares_of_the_lowest_empty_state_percent": {"V 3d": 80, "F 2p": 17, "the rest": 3}, "other_spins_edge_below_the_valence_band_top_eV": 2.54, "other_spins_edge_above_the_conduction_band_bottom_eV": 0.76, "top_and_bottom_have_opposite_spins": false}, "structure": {"cell": {"a": 6.189, "b": 14.61, "c": 7.274}, "sites": [["Cs", "4c", 0, 0.0462, 0.25], ["Cs", "4c", 0, 0.7283, 0.25], ["V", "4c", 0, 0.3854, 0.25], ["F", "4c", 0, 0.2596, 0.25], ["F", "4c", 0, 0.5074, 0.25], ["F", "16h", 0.2182, 0.3823, 0.0708]], "relaxed_in": "r²SCAN+U (U = 1 eV on V)", "starting_structure": "a calculated one from the Materials Project"}, "ground_state": {"method": "r²SCAN+U", "program": "our DFT code", "energy_above_hull_meV_per_atom": 0, "magnetic_order": "ferromagnetic", "kind_of_order_is_decided_in_this_method": false}, "notes_on_the_results": {"notes": ["The highest energy at which Cs 5p holds most of the states is −6.30 eV, and the next band begins 0.25 eV above that.", "The remaining notes are on the crystal's structure and ground state.", "The magnetic order is undecided, since the lowest states are too close to rank with confidence.", "The electrons with a U may settle in several states, and this is the lowest that a search found in this cell."]}, "run_times": {"this_property": ["Our DFT code, r²SCAN+U single point with density of states (18 atoms, 100 k-points, 800-point k-mesh for the density of states, spin-polarised): 67 s on 16 vCPUs (AMD EPYC)."]}}